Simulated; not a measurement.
{"formula": "Na3MnF7", "space_group": "Cm", "property": "magnetic ground state among collinear orders", "method": {"name": "r²SCAN+U (U = 1.7 eV on Mn)", "program": "dft", "known_error": "On oxides and halides with a U in our tests, it told rightly whether a magnet has a net moment or is an antiferromagnet in 158 of 184, missed measured ordered moments by 0.3 μB on average, and gave an order to 10 of 11 that really have none. Its competing phases and elements may have used any of our builds. Put on one zero, their energies agreed within 0.13 meV per atom in nine of ten, but about one magnetic run in fifty ended in another state."}, "notes": ["The moments are spins alone, and a site's is that within a sphere whose radius is about 0.4 of its atom's shortest bond.", "In our tests on five chlorides and bromides, the gap in r²SCAN with a U was up to 1.5 eV too narrow. We have tested no fluoride, whose gap may be several eV too narrow."], "caution": "Some of these results are doubtful; see the notes after them.", "structure": {"cell": {"a": 7.544, "b": 7.414, "c": 5.68, "beta": 116.5}, "sites": [["Na", "2a", 0, 0, 0], ["Na", "4b", 0.0119, 0.2694, 0.536], ["Mn", "2a", 0.4996, 0, 0.0278], ["F", "2a", 0.3502, 0, 0.2076], ["F", "2a", 0.6567, 0, 0.859], ["F", "2a", 0.9824, 0, 0.6169], ["F", "4b", 0.1437, 0.3183, 0.2432], ["F", "4b", 0.3539, 0.1754, 0.8045]], "relaxed_in": "r²SCAN+U (U = 1.7 eV on Mn)", "starting_structure": "a calculated one from the Alexandria database"}, "values": {"magnetic_order": "ferromagnetic", "kind_of_order_is_decided_in_this_method": false, "net_moment_μB_per_formula_unit": 3.0, "magnetisation_T": 0.25, "site_moments_μB": {"Mn": 2.51}, "list_of_orders": [{"order": "spins opposed in all of the Mn–Mn pairs at 5.29 Å and all at 5.68 Å", "energy_meV_per_magnetic_atom": -0.2}, {"order": "spins opposed in all of the Mn–Mn pairs at 5.29 Å and none at 5.68 Å", "energy_meV_per_magnetic_atom": -0.1}, {"order": "spins opposed in half of the Mn–Mn pairs at 5.29 Å and all at 5.68 Å", "energy_meV_per_magnetic_atom": -0.1}, {"order": "spins opposed in half of the Mn–Mn pairs at 5.29 Å and none at 5.68 Å", "energy_meV_per_magnetic_atom": 0.0}, {"order": "parallel spins", "energy_meV_per_magnetic_atom": 0}]}, "ground_state": {"method": "r²SCAN+U", "program": "dft", "energy_above_hull_meV_per_atom": 65}, "notes_on_the_results": {"notes": ["By their coarse meshes of k-points, the list's energies can be several meV off.", "The lowest orders that were compared lie within 1 meV per magnetic atom of each other, so in this method the crystal would order only below about 10 K, if at all, unless other pairs of spins couple more strongly.", "An estimate puts this formula's other structure higher. It rests on a stored DFT result in the DFT code's r²SCAN+U+rVV10, shifted by a fit to the scale of the DFT code's r²SCAN+U. Only the shift depends on a structure that a learned potential relaxed.", "The magnetic order is undecided, since the lowest states are too close to rank with confidence. One of them has opposed spins and no net moment, and the values are for another.", "No state is clearly lower than this one, of those found from seven collinear starts. The list's distances and energies, per Mn, are from rougher runs with fewer k-points, on the structure relaxed from parallel spins. With the full k-points, and relaxed only where that promised a gain, the best other state lies 0.2 meV per Mn lower. That is so slight that parallel spins are shown by convention. The gap depends on the order: in r²SCAN+U and on the same k-points, another state, with opposed spins and no net moment, has a gap that is 0.11 eV wider. The list leaves out further states, from +0.1 up."]}}